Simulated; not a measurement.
{"fragment": "CpH", "formula": "C5H6", "abbreviations": {"CpH": "cyclopentadiene, C5H6"}, "face": "Al₃Ta(110)", "about": "Part of a network of reactions for the thermal atomic layer deposition of Al3Ta on itself. The slab was cut from the crystal at rev-vdW-DF2's lattice (a = 3.846, c = 8.550 Å), and is 8.1 Å thick, with its lowest 57% of atoms held and Al outermost. In rev-vdW-DF2 it had the lowest surface energy of 23 endings of 9 low-index faces that aren't polar, each in its smallest cell, at chemical potentials midway between those of the film's equilibria with its two neighbouring solids. In rev-vdW-DF2's tests of this slab with Cl, CO and an adatom, a finer k-mesh than the energies' moved an energy of adsorption by up to 0.01 eV (0.7%), a wider cell (where the site was the same) by 0.01 eV (0.6%), and more held layers by 0.04 eV (2.3%), where the percentages are of those energies' mean size.", "method": "Plane-wave PAW DFT. rev-vdW-DF2 made the structures and vibrations, from starts that learned potentials proposed, and r²SCAN+rVV10, optB88-vdW and RPBE are single points on those structures. optB88-vdW is close kin to rev-vdW-DF2, so their agreement shows little, and RPBE has no dispersion, so it binds large fragments too weakly. A star marks what is adsorbed. Each fragment is alone in its cell on a clean face, where a film that grows is crowded and rough. Energies are electronic, with no zero-point energy unless they say so. The slab is Al66Ta18, with its lowest 48 atoms held, in a cell of 1.40 nm² by 25 Å, with a dipole correction. Its k-mesh is 2×2 shifted for structures and 3×3 for energies, which are extrapolated from a Gaussian smearing of 0.2 eV. Each energy had a search for lower electronic states. rev-vdW-DF2's also tested for a magnet, and the other methods have spin only where it found one. Free molecules and solids were relaxed in rev-vdW-DF2 too, in cells and meshes of their own, and each method has one cutoff for them and the slab. Atoms count as bonded within 1.22 times the sum of their covalent radii plus 0.1 Å, and hollows of different stacking aren't told apart. Wavenumbers are with the slab held still, so by the reduced mass the stretch of a bond to one of its atoms is too low, by up to about half where that atom is much the lighter.", "search": "The learned potential PET-MAD relaxed 112 starts, which were made by docking it at random sites. It then tried 96 changes to the lowest. Another learned potential relaxed 144 more starts. DFT relaxed 3 of the proposed structures.", "known_errors": ["Against 9 binding energies of H, O and small molecules on Ru, Rh and Ir, derived from measurements, the mean absolute error was 0.33 eV (29% of the mean size) in rev-vdW-DF2, 0.49 (43%) in r²SCAN+rVV10, 0.33 (29%) in optB88-vdW and 0.29 (25%) in RPBE. In rev-vdW-DF2, all of them were too strong. RPBE's error is mostly that of NH₃ and two alkanes, which it binds too weakly or not at all. In rev-vdW-DF2, 7 differences between them of over 0.2 eV (0.61 on average) were 25% off, and 100% had the right sign. So rev-vdW-DF2 missed our pass mark (0.2 eV and 25%, with differences under 50% off and 85% right in sign). Trends between faces are barely tested. No measured case had a halogen, a precursor or a large ligand, or was on Mo or a compound.", "A random 75 early fragments were searched again, about three times as hard and from another seed. In rev-vdW-DF2 that found a state over 0.1 eV lower (3% of a mean formation energy) in 6 of them, by at most 0.8 eV. The larger ones among them had had about 50 to 65 starts on PET-MAD, where later ones have 112."], "first_starts_that_became_something_else_on_PET-MAD": {"cyclo[CCHCH2CHCH]* + H*": 1}, "adsorption_energy_eV": {"reaction": "CpH(g) → CpH*", "rev-vdW-DF2": -0.91, "r²SCAN+rVV10": -0.89, "optB88-vdW": -0.96, "RPBE": -0.06, "range": "0.90 eV, 128% of their mean size (0.07 eV without RPBE)", "signs": "agree"}, "formation_energy_eV": {"reaction": "5 CH4(g) → CpH* + 7 H2(g)", "rev-vdW-DF2": 5.09, "r²SCAN+rVV10": 5.87, "optB88-vdW": 5.01, "RPBE": 6.44, "range": "1.43 eV, 26% of their mean size (0.86 eV without RPBE)", "signs": "agree"}, "desorption": {"about": "Whole, by detailed balance with an ideal gas, assuming that every collision sticks with no barrier, on 15 sites a nm². It may react sooner. The adsorbate's atoms vibrate harmonically on a rigid slab, with imaginary modes and those under 50 cm⁻¹ raised to that, which understates the entropy of what is loosely bound.", "°C": [200, 300, 400], "rev-vdW-DF2_zero_point_change_on_adsorbing_eV": 0.02, "free_energy_of_adsorption_at_10_Pa_eV": {"rev-vdW-DF2": [0.4, 0.66, 0.93], "r²SCAN+rVV10": [0.42, 0.68, 0.95], "optB88-vdW": [0.35, 0.61, 0.88]}, "log10_rate_constant_per_s": {"rev-vdW-DF2": [8.3, 9.8, 10.9], "r²SCAN+rVV10": [8.5, 10.0, 11.0], "optB88-vdW": [7.7, 9.4, 10.5], "range": [0.8, 0.6, 0.5]}, "unbound_at_this_structure_or_too_weakly_bound_for_a_rate_in": ["RPBE"]}, "in_rev-vdW-DF2": {"bonded": "C to 1 Al (×2)", "bonds_to_the_slab_Å": {"C5–Al(s)": [2.15], "C10–Al(s)": [2.14]}, "own_bonds_Å": {"C1–C3": 1.38, "C3–C5": 1.46, "C5–C7": 1.53, "C1–C10": 1.46, "C7–C10": 1.53}, "bader_charge_e": -1.01, "bader_charges_e": {"C1": -0.07, "C3": -0.07, "C5": -0.48, "C7": 0.04, "C10": -0.48}, "work_function_eV": {"clean": 4.01, "with_it": 4.06}, "largest_move_of_a_slab_atom_Å": 0.2, "wavenumbers_cm-1": "62 77 120 166 234 297 426 552 691 731 763 847 851 873 887 952 960 1003 1012 1079 1118 1179 1240 1257 1351 1412 1454 2842 2972 2999 3001 3088 3108", "poses_and_their_eV_above_it_on_the_structures_mesh": [["C to 1 Al (×2)", 0.0], ["C to 1 Al (×2)", 0.03], ["no bond to the slab", 0.34]], "structure_Å": "C1 0.00 0.00 2.65; H2 -0.64 0.87 2.77; C3 1.38 0.02 2.65; H4 1.99 0.91 2.78; C5 1.89 -1.31 2.33; H6 2.88 -1.59 2.72; C7 0.71 -2.24 2.65; H8 0.71 -2.44 3.75; H9 0.73 -3.20 2.12; C10 -0.48 -1.34 2.33; H11 -1.47 -1.64 2.71; Al(s) 2.11 -1.27 0.20; Al(s) -0.69 -1.28 0.19"}, "run_times": ["a search for a fragment's poses with the learned potential PET-MAD (95 atoms): 563 s on 16 vCPUs (AMD EPYC).", "relaxations with a learned potential, and not DFT (95 atoms): 39 s on one shared H100.", "rev-vdW-DF2 relaxation of a slab, 4 runs (84 to 95 atoms): 35 to 902 s each on 16 vCPUs (AMD EPYC, Intel Xeon).", "rev-vdW-DF2 single point on a slab, with a search for lower electronic states, 3 runs (84 to 95 atoms): 18 to 717 s each on 16 vCPUs (AMD EPYC, Intel Xeon).", "r²SCAN+rVV10 single point on a slab, with a search for lower electronic states, 2 runs (84 to 95 atoms): 126 to 259 s each on 16 vCPUs (AMD EPYC, Intel Xeon).", "optB88-vdW single point on a slab, with a search for lower electronic states, 2 runs (84 to 95 atoms): 29 to 43 s each on 16 vCPUs (AMD EPYC).", "RPBE single point on a slab, with a search for lower electronic states, 2 runs (84 to 95 atoms): 28 to 88 s each on 16 vCPUs (AMD EPYC, Intel Xeon).", "rev-vdW-DF2 force constants of an adsorbate by finite differences in the DFT code, 2 runs (95 atoms): 634 to 736 s each on 16 vCPUs (Intel Xeon)."]}